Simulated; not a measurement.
{"formula": "Ba3Zr2S7", "space_group": "P4_2/mnm", "property": "lattice thermal conductivity", "of": {"temperature_K": 600}, "method": {"name": "the phonons' Boltzmann equation with three-phonon, four-phonon and isotope scattering, and wave-like tunnelling between branches, on forces from r²SCAN+rVV10", "program": "The DFT code, phono3py 4.13 and FourPhonon 1.3, with our own scripts for the force constants", "known_error": "In our tests near 300 K, some in PBEsol, crystals that were too anharmonic for this method or had imaginary modes came out at 0.3 to 4 times the measured value."}, "notes": ["An element's sites are numbered in the order in which the structure lists them.", "Wavevectors q are in the reciprocal axes of the conventional cell."], "caution": "Some of these results are doubtful; see the notes after them.", "structure": {"cell": {"a": 7.094, "c": 25.373}, "sites": [["Ba", "4f", 0.2455, 0.2455, 0], ["Ba", "8j", 0.2624, 0.2624, 0.1813], ["Zr", "8j", 0.2506, 0.2506, 0.4002], ["S", "4e", 0, 0, 0.1111], ["S", "4e", 0, 0, 0.4176], ["S", "4g", 0.2087, 0.7913, 0], ["S", "8h", 0, 0.5, 0.0956], ["S", "8j", 0.2174, 0.2174, 0.3019]], "relaxed_in": "r²SCAN+rVV10", "starting_structure": "a measured one from the Crystallography Open Database"}, "values": {"conductivity_W_per_m_K": null}, "measured": ["The measured thermal conductivity of the lattice is 0.45 ± 0.07 W/(m K), along c, at room temperature, by time-domain thermoreflectance, on a single crystal (Hoque et al., arXiv:2312.02534, 2023).", "The measured thermal conductivity of the lattice is 1.06 ± 0.14 W/(m K), in the basal plane, at room temperature, by time-domain thermoreflectance, on a single crystal (Hoque et al., arXiv:2312.02534, 2023).", "Defects scatter too, so a real sample's value tends to lie below a perfect crystal's."], "ground_state": {"method": "r²SCAN+rVV10", "program": "dft", "energy_above_hull_meV_per_atom": 0, "magnetic_order": "none"}, "notes_on_the_results": {"notes": ["The conductivity isn't settled, since at 600 K the calculated widths of its phonons are on average 14.6% of their frequencies, and we trust this perturbation theory only up to 8%. The fitted force constants give no imaginary phonon.", "The solution itself came to 0.73 W/(m K), as a mean over directions. That and the figures below may be far off, and count as no values. In our tests, crystals that were too anharmonic mostly came out at 0.4 to 0.9 times their measured conductivities, but CuI at 4 times. The force constants were fitted to the forces in 30 randomly displaced supercells, with Born charges found by perturbation theory with r²SCAN.", "By direction, the solution came to 0.83 W/(m K) in the plane of a and b, and 0.53 along c.", "The heat capacity is 1.53 MJ/(m³ K). In displacements as large as classical thermal motion's, the cubic forces are 25% of the harmonic ones. The strongest bonds set that figure, which says little of a loosely held atom. Over all the modes, most of which carry little heat, the phonons' widths are on average 14.6% of their frequencies. Four-phonon collisions make 21% of the scattering of those that carry the heat.", "Half of the heat is carried by phonons below 105 cm⁻¹, and nine tenths below 220, in a spectrum that reaches 441 and whose widest gap runs from 253 to 283. Half is carried by free paths of over 1.1 nm, in modes that hold 3.4% of the heat capacity. Half is carried by phonons that are faster than 2.1 km/s, and half by those that live longer than 0.36 ps. These medians follow whichever modes still carry the heat, so more scattering can raise them.", "By frequency, in steps of 50 cm⁻¹ from zero, the shares of the heat are 34, 13, 16, 24, 7, 1 and 1%, with 4% above 350. By branch, counted from the lowest at each wavevector, the first 6 carry 7, 8, 5, 2, 8 and 1%, and the other 138 together 69%.", "These are the 8 modes with the largest shares of the heat on this mesh of 75 wavevectors, each with its number of equivalent wavevectors, its frequency, speed and lifetime, and their joint share: branch 5 at q = (0, 0, 1/3), ×2, 22 cm⁻¹, 5.0 km/s, 10 ps, 6.6%; branch 78 at q = (2/5, 1/5, 1/3), ×16, 151 cm⁻¹, 5.8 km/s, 0.35 ps, 3.4%; branch 1 at q = (1/5, 0, 0), ×4, 20 cm⁻¹, 1.9 km/s, 5.1 ps, 2.8%; branch 3 at q = (1/5, 0, 1/3), ×8, 30 cm⁻¹, 2.1 km/s, 2.2 ps, 2.5%; branch 2 at q = (0, 0, 1/3), ×2, 10 cm⁻¹, 2.2 km/s, 20 ps, 2.5%; branch 1 at q = (0, 0, 1/3), ×2, 10 cm⁻¹, 2.2 km/s, 20 ps, 2.5%; branch 2 at q = (1/5, 0, 0), ×4, 27 cm⁻¹, 2.1 km/s, 2.5 ps, 1.9%; branch 2 at q = (1/5, 1/5, 0), ×4, 29 cm⁻¹, 2.0 km/s, 4.2 ps, 1.8%. The modes nearest Γ also stand for the longer waves that the mesh misses, so their shares, and those of the lowest frequencies, depend on the mesh. The four-phonon rates are sampled at random, so the lifetime and share of a mode that is scattered mostly that way can be far off.", "It would be 11% higher without four-phonon scattering, 1% higher with one isotope of each element, and the same by relaxation times, which treat every collision as resisting the flow. Tunnelling between modes gives 64% of it, or 0.46 W/(m K), which is left out of the shares of the heat above. In grains of 100 nm, whose walls scatter every phonon, it is 0.72 W/(m K), or 99% as much. That includes 0.46 W/(m K) of tunnelling, which was calculated again with the walls' scattering added to the modes' widths. Of the heat in those grains, tunnelling aside, half is carried below 118 cm⁻¹ and nine tenths below 225, and the lowest three branches carry 19%. With tunnelling, the conductivity within such a grain is 0.82 W/(m K) along a, 0.82 along b and 0.50 along c. Tunnelling isn't calculated again for the mean values without four-phonon scattering and with one isotope of each element, but is held at 0.46 W/(m K).", "By the fitted force constants, the lowest optical mode at Γ is 24 cm⁻¹, moving the atoms mostly perpendicular to c, with 51% of its kinetic energy on Ba (27% on Ba1 and 23% on Ba2), 26% on S and 24% on Zr; and the lowest mode of the waves that double the cell, at Z, is 14 cm⁻¹, moving the atoms mostly perpendicular to c, with 51% of its kinetic energy on Ba (34% on Ba2 and 18% on Ba1), 26% on S and 23% on Zr. Under 40 cm⁻¹ the fit can be off by tens of cm⁻¹, and can hide a weak instability. A mode can be low because its atoms are heavy, so these shares needn't show which atom is held most loosely.", "At 600 K its phonons are strongly damped. Heat then also shifts their frequencies, which is left out, and can change the value by a third or more.", "A separate calculation of its harmonic spectrum, by frozen waves, found no imaginary mode at its own wavevectors.", "The remaining notes are on the crystal's structure and ground state.", "At its size, the gap in r²SCAN+rVV10 is typically 20 to 40% too narrow, by our tests, and can be under half the real one."]}, "run_times": {"this_property": ["Drawing of randomly displaced supercells: 4 s on 4 vCPUs (Intel Xeon).", "r²SCAN+rVV10 single point, 34 runs: from 24 s (144 atoms, 2 k-points) to 2.5 min (240 atoms, 4 k-points) on 16 vCPUs (AMD EPYC), summing to 39 min.", "r²SCAN DFPT permittivity and Born charges with their ground state (48 atoms, 18 k-points, further k-points of its own for the field's response): 3.0 min on 16 vCPUs (AMD EPYC).", "phono3py and FourPhonon, phonon Boltzmann transport with three-phonon scattering and randomly sampled four-phonon processes, after a fit of force constants to given forces (48 atoms, 75 three-phonon q-points): 7.6 min on 16 vCPUs (AMD EPYC).", "Together these used 13 vCPU-hours."]}}